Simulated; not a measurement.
{"formula": "PdAu7", "space_group": "Fm-3m", "property": "Bader charges", "method": {"name": "r²SCAN, with Bader's analysis of the density", "program": "our DFT code", "known_error": "In our tests on over 100 crystals, our DFT code's and VASP's mean charges of an element differed by 0.01 e in the median, and by about 0.3 e at most, in perchlorates, where our DFT code's match a calculation with all the electrons."}, "notes": ["A Bader charge is not an oxidation state: in a salt it's usually smaller, and in an alloy it also counts how the atoms share the space.", "Our own script averages the atoms' charges, and gives any maximum of the density on a bond between two like atoms of a non-metal or metalloid to those atoms.", "Electrons between the atoms, as in an electride, count as an atom's unless the density has a maximum there.", "The values leave out spin–orbit coupling."], "values": {"mean_charges_e": {"Pd": 0.07, "Au": -0.01}, "mean_basin_volumes_Å3": {"Pd": 15.6, "Au": 17.4}}, "structure": {"cell": {"a": 8.191}, "sites": [["Pd", "4a", 0, 0, 0], ["Au", "4b", 0.5, 0.5, 0.5], ["Au", "24d", 0, 0.25, 0.25]], "relaxed_in": "r²SCAN", "starting_structure": "a calculated one from the Alexandria database"}, "ground_state": {"method": "r²SCAN", "program": "our DFT code", "energy_above_hull_meV_per_atom": 3, "magnetic_order": "none"}, "run_times": {"this_property": ["Our DFT code, r²SCAN single point with Bader charges (8 atoms, 9×9×9 k-mesh): 13 s on 4 vCPUs (AMD EPYC)."]}}